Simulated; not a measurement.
{"material": "amorphous Sn₅₆Zn₂₃In₂₁ oxide", "nominal_atomic_percent": {"In": 7.88, "O": 62.48, "Sn": 21.01, "Zn": 8.63}, "how_its_cells_were_made": "The learned potential PET-MAD-S 1.6 cooled 6 melts of about 100 atoms (starting temperature 3400 to 3900 K) at 74 to 690 K/ps, with its pressure corrected to DFT's, to 45% of their starting temperature, and then to 300 K in a few ps. VASP, in r²SCAN+rVV10 without spin, then relaxed each glass's atoms and volume at 0 K. Springs kept the hot anions from pairing. So fast a quench leaves more disorder than a real glass has, and the composition may really crystallise or unmix.", "cell": "Number 3 of 6. One cell's values scatter about the glass's.", "atoms_in_the_cell": {"In": 8, "O": 63, "Sn": 21, "Zn": 9}, "structure": {"method": "A learned potential's quench, last relaxed in r²SCAN+rVV10 by our DFT code.", "cubic_cell_side_angstrom": 10.828, "positions_angstrom": {"In": [[3.29, 10.69, 9.66], [0.59, 2.03, 3.98], [8.91, 1.35, 9.42], [5.99, 3.14, 2.71], [0.19, 7.59, 10.79], [9.14, 3.33, 1.38], [5.51, 0.0, 4.28], [2.76, 10.82, 6.15]], "O": [[8.84, 7.21, 10.71], [10.81, 4.31, 0.47], [9.49, 9.97, 2.23], [4.9, 2.62, 0.92], [2.04, 7.22, 6.29], [8.47, 3.13, 8.06], [7.5, 8.58, 8.03], [1.07, 7.28, 8.85], [0.01, 2.45, 8.84], [2.14, 3.21, 4.69], [6.12, 3.08, 6.92], [4.45, 1.53, 3.34], [3.77, 8.37, 9.89], [9.69, 0.12, 7.88], [5.08, 10.18, 8.38], [9.58, 2.11, 3.13], [0.26, 6.79, 1.87], [8.89, 7.3, 4.27], [6.39, 6.65, 9.94], [3.8, 9.32, 5.07], [9.65, 5.92, 8.14], [4.03, 7.88, 2.7], [4.27, 0.11, 0.65], [2.88, 5.94, 0.84], [4.79, 4.37, 9.27], [3.86, 4.55, 6.46], [7.92, 4.43, 5.2], [1.41, 4.56, 7.42], [2.55, 5.94, 3.84], [6.69, 9.3, 5.27], [10.1, 9.5, 10.57], [6.35, 9.34, 10.81], [2.15, 1.86, 7.19], [1.67, 0.8, 10.53], [10.02, 8.62, 6.41], [4.05, 1.8, 8.8], [1.04, 9.05, 3.72], [6.83, 5.53, 7.59], [0.04, 4.3, 3.3], [10.16, 1.64, 0.44], [2.34, 3.38, 1.53], [8.2, 4.94, 2.4], [9.04, 10.49, 4.83], [5.11, 4.17, 4.22], [7.78, 4.35, 10.61], [6.65, 1.85, 9.48], [7.4, 2.07, 1.68], [0.0, 5.73, 5.48], [7.08, 1.75, 4.42], [7.39, 0.72, 6.94], [2.4, 3.83, 9.85], [4.68, 7.49, 7.6], [2.3, 9.83, 7.92], [5.71, 6.69, 4.81], [5.51, 5.18, 1.58], [0.89, 0.43, 5.42], [1.42, 0.87, 2.41], [1.68, 9.02, 0.66], [4.58, 1.02, 5.98], [10.05, 2.59, 5.93], [8.05, 0.22, 0.08], [6.65, 10.52, 2.5], [7.3, 7.74, 1.96]], "Sn": [[2.81, 7.92, 8.14], [9.35, 5.41, 4.05], [8.38, 9.78, 6.63], [1.29, 5.13, 1.93], [0.25, 1.32, 7.11], [6.16, 0.74, 0.54], [5.62, 1.17, 7.77], [5.75, 8.42, 9.18], [0.04, 7.0, 7.06], [8.33, 0.61, 3.16], [8.27, 9.1, 0.68], [2.57, 8.02, 4.05], [6.75, 3.97, 8.91], [3.12, 3.46, 8.06], [8.02, 2.55, 6.05], [1.0, 2.68, 10.67], [1.94, 5.0, 5.54], [3.98, 4.3, 0.32], [0.43, 10.56, 1.07], [7.31, 6.06, 0.84], [5.93, 4.99, 5.91]], "Zn": [[10.09, 8.88, 4.23], [4.66, 6.05, 3.15], [3.95, 2.65, 4.87], [3.25, 1.39, 1.81], [8.06, 6.79, 8.71], [3.29, 7.97, 0.93], [5.25, 8.23, 5.97], [10.27, 4.14, 8.0], [7.12, 7.9, 3.85]]}}, "density": {"method": "The volume that VASP's r²SCAN+rVV10 gave after the learned potential's quench.", "known_error": "It was 4% from the measured density (root mean square) in 45 oxide glasses and dense films.", "g_per_cm3": 6.55}, "thermal_conductivity": {"method": "Calculated by the harmonic theory of Allen and Feldman, in r²SCAN+rVV10 without spin, by our plane-wave PAW DFT code. That relaxed the cell's atoms again at its volume, to 0.003 eV/Å, and found its force constants by perturbation theory, at 500 eV and Γ. They were interpolated to 4×4×4 wavevectors, with the long-ranged forces of the Born charges. A mode's diffusivity sums its couplings to the others by the heat flux, and we gave that sum's delta function a Gaussian's standard deviation of 1 meV, which is four spacings of the lower half of the modes. The modes have Bose–Einstein statistics, and the structure is frozen at every temperature. Anharmonicity, the long free paths of sound waves, any electrons' heat and a film's interfaces are left out.", "known_error": "It usually reads low, and it failed its check on films. For about 55 bulk oxide glasses at room temperature, it gave a median 0.8 of the measured value, and 0.65 to 1.1 for eight in ten. About a quarter of those were measured as diffusivities, which we multiplied by our own heat capacities. For 19 oxide and nitride films the median was 0.8 too, but that range was 0.5 to 1.6, and it predicted the changes between one laboratory's films no better than assuming none. In–Zn and In–Ga–Zn oxides read 0.45 to 0.75, and no oxide of Hf or Zr could be checked. Other temperatures are nearly unchecked, and the cold values can be much lower still, as Si₃N₄'s was at 100 K.", "cautions": ["Some of these results are doubtful; see the notes after them."], "at_300_k_w_per_m_k": 0.803, "along_x_y_and_z_at_300_k_w_per_m_k": [0.852, 0.773, 0.784], "by_temperature_w_per_m_k": {"100 K": 0.438, "150 K": 0.584, "200 K": 0.685, "250 K": 0.755, "300 K": 0.803, "400 K": 0.862, "500 K": 0.893, "600 K": 0.912}, "notes_on_the_results": {"cautions": ["In this cell, the Bragg reflections are near or over our limit for a glass, so there may be some crystalline order."]}}, "dielectric_response": {"method": "Perturbation theory in r²SCAN+rVV10 by our DFT code, on a shifted 2×2×2 mesh, with the ions' part from the harmonic modes at Γ. One soft mode can dominate that part in a cell.", "known_error": "These weren't themselves checked against measurements. In 356 oxide cells both constants were a median 2% above those of a method in VASP, whose static constant erred by about 25% against measured oxides. That one was 1.6 to 1.8 times too high for five of nine films with much La or Zr, and only 0.4 to 0.6 of the four highest measured constants, those of Nb₂O₅, SrTa₂O₆, LaLuO₃ and a bismuth borate.", "electronic_dielectric_constant": 4.39, "static_dielectric_constant": 17.3, "mean_born_charges_e": {"In": 3.32, "O": -2.09, "Sn": 4.04, "Zn": 2.23}}, "notes_on_the_results": {"remarks": ["1 of the 6 melts showed Bragg peaks at first, and ended amorphous only when cooled again, faster."]}, "run_times": ["r²SCAN+rVV10 relaxation, perturbation theory with a field and Allen–Feldman sums in our DFT code (101 atoms): 754 s on 16 vCPUs (AMD EPYC)."]}